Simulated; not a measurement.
{"formula": "CsRbAu2", "space_group": "Amm2", "property": "spin–orbit splittings at the band edges", "method": {"name": "r²SCAN with spin–orbit coupling", "program": "dft", "known_error": "In our tests on 11 semiconductors with no atom heavier than tellurium, r²SCAN's split-off energies were typically 5% under the measured ones (in Carrier and Wei, arXiv:cond-mat/0403409), while its gaps are usually too narrow, and its spin splittings have had only one test against measurement (Sakano et al., arXiv:1205.3005)."}, "notes": ["The bands, and so the gap, were made self-consistent with spin–orbit coupling, with no atom moved.", "Coordinates of k are in the reciprocal axes of the conventional cell.", "The remaining notes are on the crystal's structure and ground state.", "In an intermetallic compound, boride, carbide or silicide of a transition metal, the gap in r²SCAN can be too wide as well as too narrow."], "structure": {"cell": {"a": 4.937, "b": 4.934, "c": 12.546}, "sites": [["Cs", "2a", 0, 0, 0], ["Rb", "2b", 0.5, 0, 0.2812], ["Au", "2a", 0, 0, 0.7072], ["Au", "2b", 0.5, 0, 0.5826]], "relaxed_in": "r²SCAN", "starting_structure": "a calculated one from the Alexandria database"}, "values": {"r²SCAN_gap_without_the_coupling_eV": 0.37, "r²SCAN_gap_with_the_coupling_eV": 0.31, "valence_top_at": "near k = (0, 0.47, 0)", "conduction_bottom_at": "near k = (0.33, 0, 1)", "valence_spin_splitting_meV": 88, "conduction_spin_splitting_meV": 35}, "ground_state": {"method": "r²SCAN", "program": "dft", "energy_above_hull_meV_per_atom": 6, "magnetic_order": "none"}, "notes_on_the_results": {"notes": ["Without the coupling, neither edge is a threefold level that lies clear of the other bands, so no split-off energy is given.", "Spins at the valence edge: the band's two branches lie 88 meV apart, with their spins along [1 0 0]. The edge is a valley away from the k-points at which time reversal makes them meet, so it has no linear coefficient. Of such points the band comes nearest to the edge at the zone-boundary point k = (0, 0.5, 0.5), 287 meV lower, near which its branches part by 2αk, with α of 0.20 eV Å roughly along [0 1 −1], 0.05 along [1 0 0], and next to nothing at right angles to both.", "Spins at the conduction edge: the band's two branches lie 35 meV apart, with their spins along [0 1 0]. The edge is a valley away from the k-points at which time reversal makes them meet, so it has no linear coefficient."]}, "run_times": {"this_property": ["r²SCAN+SOC single point with band energies (4 atoms, 120 k-points, with a search for the band edges over many further k-points): 8 s on 16 vCPUs (AMD EPYC)."]}}